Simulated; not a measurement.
{"material": "amorphous Y₀.₆Ti₀.₄O₁.₇ on 4H-SiC", "family": "amorphous insulators on GaN and silicon carbide", "design": {"channel": "4H-SiC", "host": "Y", "guest": "Ti", "share": 0.4, "nitrogen": 0}, "what": "one cell of amorphous Y₀.₆Ti₀.₄O₁.₇", "formula": "Ti15Y22O63", "method": "Quenched from the melt with the learned potential PET-MAD, which also gave the vibrations, and relaxed with its cell in r²SCAN (our DFT code). The gap with vibrations is from one snapshot, so its difference from the gap at rest is noisy. A gap is at Γ. It passes over one filled level for every 20 anions, and up to as many empty ones that are spread over fewer than ten atoms. The optical permittivity is from r²SCAN in VASP.", "check_against_measurements": {"summary": "Barriers for holes were compared with 18 photoemission values from three groups, mostly of simple oxides on GaN. A change of insulator within one group's values was 0.63 eV off, against 1.03 eV for predicting no change, but among the metal oxides alone it was hardly better than predicting no change. Barriers for electrons failed the same check (1.6 eV off, no better than no change), and oxynitrides, the interface's own dipole and the other properties are unchecked.", "properties": {"barrier for holes": {"bar": "missed, with an error in a change of 0.63 eV, where 0.5 was allowed and predicting no change gives 1.03", "least_change_taken_as_resolved": "0.65 eV"}}, "failed": {"barrier for electrons": "an error in a change of 1.63 eV, against a bar of 0.50 and 1.60 for predicting no change"}}, "known_limit": "Against 12 measured cases on GaN and SiC, ten of this method's conduction edges were within about 0.8 eV, as often high as low. MgO's was about 3 eV too low, and that of an oxide of Al and Ti 1.5 eV too high. So a change in the barrier for electrons between insulators was no better than predicting none.", "caveats": ["By our own rule, a cell is partly crystallised if its cations' strongest Bragg peak is over half a perfect crystal's. Glassy ones have 0.15 to 0.4 of it, and some lie between.", "The hybrid's gaps of these glasses can miss those of real films by about 2 eV either way. Silica's is 9.9 eV against a measured 8.9 (Afanas'ev and Stesmans, 2000), and MgO's barriers on GaN are 2.3 eV for holes and 0.1 for electrons, against a measured 1.2 and 2.8 (Supardan and colleagues, 2019)."], "quench_ps": 13.8, "partly_crystallised": false, "density_g_cm3": 4.432, "optical_permittivity_zz": 4.016, "gap_ev": {"r2scan": 3.802, "hse06": 5.058, "dielectric_dependent_pbe0": 5.818, "dielectric_dependent_pbe0_with_vibrations": 5.753}, "cations": {"Ti": {"anions_around": 5.333, "median_bond_angstrom": 1.926}, "Y": {"anions_around": 6.727, "median_bond_angstrom": 2.3}}, "largest_force_left_ev_angstrom": 0.042, "structure_from_learned_potential": {"lattice_angstrom": [[11.138, 0.0, 0.0], [0.0, 11.138, 0.0], [0.0, 0.0, 11.138]], "sites_fractional": [["Y", 0.4128, 0.562, 0.7033], ["Y", 0.7356, 0.6481, 0.9129], ["O", 0.2373, 0.4106, 0.4968], ["Ti", 0.5104, 0.1893, 0.0383], ["Ti", 0.2101, 0.705, 0.1942], ["O", 0.3068, 0.2798, 0.2832], ["Y", 0.7317, 0.3677, 0.7123], ["Ti", 0.4083, 0.2322, 0.6641], ["O", 0.6121, 0.2329, 0.1808], ["O", 0.6202, 0.2946, 0.9401], ["Y", 0.6526, 0.5898, 0.4278], ["O", 0.4026, 0.1781, 0.9134], ["O", 0.2341, 0.0719, 0.3656], ["Ti", 0.0344, 0.1178, 0.3712], ["O", 0.588, 0.0606, 0.9813], ["O", 0.3075, 0.7411, 0.7916], ["O", 0.0032, 0.9366, 0.0011], ["Y", 0.505, 0.2691, 0.3453], ["O", 0.1996, 0.2215, 0.0767], ["O", 0.362, 0.703, 0.1003], ["Ti", 0.2257, 0.266, 0.447], ["Y", 0.011, 0.1596, 0.0136], ["O", 0.8548, 0.5252, 0.0059], ["O", 0.5754, 0.6969, 0.2579], ["O", 0.8401, 0.911, 0.2737], ["O", 0.4041, 0.0912, 0.1608], ["O", 0.8474, 0.5365, 0.7642], ["O", 0.3851, 0.2258, 0.5033], ["Y", 0.4577, 0.543, 0.1892], ["O", 0.2283, 0.8861, 0.2015], ["Y", 0.0173, 0.8918, 0.1846], ["O", 0.1053, 0.2449, 0.8444], ["Ti", 0.7101, 0.7961, 0.2229], ["O", 0.3799, 0.842, 0.3853], ["Ti", 0.8953, 0.5835, 0.6163], ["Y", 0.1395, 0.5744, 0.4513], ["Y", 0.4306, 0.8868, 0.1739], ["Y", 0.7736, 0.3445, 0.0801], ["O", 0.0166, 0.7085, 0.5695], ["Ti", 0.9528, 0.8998, 0.8519], ["O", 0.468, 0.9005, 0.6382], ["O", 0.8005, 0.1943, 0.6316], ["Y", 0.994, 0.4441, 0.8922], ["Y", 0.2724, 0.3321, 0.9161], ["Ti", 0.3883, 0.7982, 0.545], ["Y", 0.6542, 0.8235, 0.6753], ["O", 0.2616, 0.558, 0.2573], ["O", 0.9305, 0.0565, 0.8176], ["O", 0.1025, 0.1727, 0.5331], ["O", 0.2727, 0.658, 0.5854], ["O", 0.0877, 0.2785, 0.3378], ["O", 0.8175, 0.8091, 0.8202], ["O", 0.403, 0.8873, 0.9727], ["O", 0.0218, 0.5049, 0.3055], ["O", 0.5171, 0.6781, 0.5645], ["O", 0.8822, 0.1665, 0.3669], ["O", 0.6463, 0.0142, 0.743], ["Y", 0.9019, 0.3711, 0.4028], ["Ti", 0.4029, 0.7295, 0.9219], ["O", 0.0677, 0.0827, 0.2028], ["O", 0.139, 0.7491, 0.3474], ["Y", 0.7461, 0.1275, 0.877], ["O", 0.039, 0.951, 0.407], ["O", 0.5944, 0.4919, 0.7846], ["O", 0.8188, 0.1405, 0.0694], ["O", 0.8437, 0.3048, 0.8683], ["Y", 0.7352, 0.0852, 0.2502], ["O", 0.3966, 0.5477, 0.902], ["O", 0.1592, 0.4643, 0.9962], ["O", 0.5706, 0.2237, 0.6731], ["O", 0.0671, 0.6997, 0.1237], ["O", 0.086, 0.8838, 0.7545], ["O", 0.974, 0.337, 0.0892], ["O", 0.7752, 0.6981, 0.5719], ["O", 0.6359, 0.146, 0.4288], ["O", 0.749, 0.9461, 0.5413], ["O", 0.6163, 0.9329, 0.2102], ["O", 0.8029, 0.6949, 0.3345], ["Ti", 0.1506, 0.731, 0.6975], ["Y", 0.8851, 0.8318, 0.4621], ["O", 0.5236, 0.4596, 0.3538], ["O", 0.0876, 0.6142, 0.7763], ["O", 0.6097, 0.5349, 0.0402], ["O", 0.7855, 0.4394, 0.2604], ["Ti", 0.5299, 0.4444, 0.9368], ["O", 0.4283, 0.3715, 0.0591], ["Y", 0.114, 0.0991, 0.7109], ["Ti", 0.6853, 0.0996, 0.5838], ["Y", 0.8954, 0.5894, 0.1851], ["Ti", 0.2124, 0.9039, 0.3961], ["O", 0.3142, 0.1061, 0.713], ["O", 0.996, 0.4722, 0.5515], ["O", 0.7787, 0.7439, 0.0886], ["O", 0.5534, 0.7385, 0.8468], ["Ti", 0.2546, 0.1374, 0.206], ["O", 0.2313, 0.8798, 0.5553], ["O", 0.7686, 0.4646, 0.5376], ["Y", 0.4581, 0.0044, 0.827], ["Y", 0.1445, 0.3996, 0.1793], ["O", 0.3586, 0.3719, 0.7312]]}, "structure_after_r2scan": {"lattice_angstrom": [[11.202, -0.157, 0.095], [-0.157, 11.232, -0.08], [0.095, -0.08, 10.968]], "sites_fractional": [["Y", 0.4124, 0.5658, 0.7033], ["Y", 0.7384, 0.6439, 0.912], ["O", 0.2312, 0.4144, 0.5041], ["Ti", 0.5121, 0.195, 0.0342], ["Ti", 0.2127, 0.7087, 0.1958], ["O", 0.3057, 0.2862, 0.2852], ["Y", 0.7284, 0.3653, 0.7153], ["Ti", 0.407, 0.232, 0.6654], ["O", 0.6157, 0.2327, 0.1784], ["O", 0.6212, 0.2991, 0.9358], ["Y", 0.6591, 0.5829, 0.4252], ["O", 0.4033, 0.1823, 0.9099], ["O", 0.2345, 0.0744, 0.3653], ["Ti", 0.0317, 0.1181, 0.3729], ["O", 0.5844, 0.0648, 0.9779], ["O", 0.3061, 0.7351, 0.7959], ["O", 0.9983, 0.9391, 0.002], ["Y", 0.503, 0.2659, 0.3416], ["O", 0.1973, 0.2253, 0.0773], ["O", 0.3699, 0.7098, 0.1051], ["Ti", 0.2233, 0.2716, 0.45], ["Y", 0.0101, 0.1599, 0.0158], ["O", 0.8551, 0.5221, 0.0058], ["O", 0.5866, 0.6874, 0.2651], ["O", 0.8404, 0.912, 0.2752], ["O", 0.4034, 0.1009, 0.1623], ["O", 0.8479, 0.5333, 0.7664], ["O", 0.3812, 0.233, 0.5037], ["Y", 0.4575, 0.5457, 0.1949], ["O", 0.2277, 0.8874, 0.2008], ["Y", 0.0183, 0.8896, 0.1844], ["O", 0.106, 0.242, 0.8441], ["Ti", 0.714, 0.7929, 0.2239], ["O", 0.381, 0.847, 0.3791], ["Ti", 0.8938, 0.5823, 0.6164], ["Y", 0.1395, 0.5755, 0.452], ["Y", 0.4299, 0.9, 0.1686], ["Y", 0.7731, 0.3436, 0.0796], ["O", 0.017, 0.7066, 0.5714], ["Ti", 0.9506, 0.8988, 0.8512], ["O", 0.4676, 0.8986, 0.6369], ["O", 0.794, 0.1911, 0.6341], ["Y", 0.9949, 0.4416, 0.8899], ["Y", 0.2723, 0.3315, 0.9154], ["Ti", 0.3893, 0.7973, 0.5389], ["Y", 0.6502, 0.8193, 0.6746], ["O", 0.2611, 0.5626, 0.2594], ["O", 0.9298, 0.0525, 0.8135], ["O", 0.1001, 0.174, 0.5348], ["O", 0.2739, 0.6599, 0.5844], ["O", 0.0878, 0.2771, 0.3379], ["O", 0.8158, 0.8081, 0.8186], ["O", 0.3997, 0.891, 0.9679], ["O", 0.022, 0.5028, 0.3047], ["O", 0.5165, 0.6797, 0.5617], ["O", 0.881, 0.1651, 0.3665], ["O", 0.6446, 0.0109, 0.7408], ["Y", 0.9012, 0.3692, 0.4015], ["Ti", 0.4045, 0.7309, 0.9246], ["O", 0.0681, 0.0812, 0.2028], ["O", 0.1414, 0.7506, 0.3504], ["Y", 0.7494, 0.125, 0.8718], ["O", 0.0409, 0.9514, 0.409], ["O", 0.5954, 0.4942, 0.7839], ["O", 0.817, 0.1396, 0.0664], ["O", 0.8454, 0.3023, 0.8659], ["Y", 0.7336, 0.0811, 0.2484], ["O", 0.3995, 0.5496, 0.9061], ["O", 0.16, 0.4636, 0.9938], ["O", 0.5661, 0.2162, 0.674], ["O", 0.0711, 0.7006, 0.1241], ["O", 0.0867, 0.8822, 0.7565], ["O", 0.9726, 0.3372, 0.0907], ["O", 0.7748, 0.6945, 0.5747], ["O", 0.6293, 0.14, 0.4262], ["O", 0.7465, 0.9431, 0.5381], ["O", 0.6188, 0.9246, 0.2048], ["O", 0.8116, 0.6958, 0.3344], ["Ti", 0.152, 0.731, 0.7008], ["Y", 0.8864, 0.8308, 0.4659], ["O", 0.5226, 0.4551, 0.3542], ["O", 0.0849, 0.6157, 0.7793], ["O", 0.6109, 0.5366, 0.0426], ["O", 0.7844, 0.4416, 0.2641], ["Ti", 0.529, 0.4477, 0.9379], ["O", 0.4285, 0.3729, 0.0618], ["Y", 0.1139, 0.0956, 0.7104], ["Ti", 0.6814, 0.0935, 0.5811], ["Y", 0.8987, 0.5887, 0.1856], ["Ti", 0.2134, 0.9069, 0.397], ["O", 0.3111, 0.1046, 0.7111], ["O", 0.9938, 0.4721, 0.5514], ["O", 0.785, 0.7406, 0.0879], ["O", 0.5538, 0.7369, 0.8473], ["Ti", 0.2528, 0.1442, 0.2075], ["O", 0.235, 0.8795, 0.5563], ["O", 0.7689, 0.4602, 0.5387], ["Y", 0.4562, 0.0088, 0.8215], ["Y", 0.1444, 0.4017, 0.1792], ["O", 0.3619, 0.3739, 0.7311]]}, "run_times": ["r²SCAN and HSE06 on the channel's crystal in our DFT code (8 atoms): 8 s on 16 vCPUs (Intel Xeon).", "melt, quench and vibrations of the glass with PET-MAD, 6 runs (100 atoms): 2,021 to 2,573 s each on 4 vCPUs (AMD EPYC).", "r²SCAN relaxation of the glass in our DFT code, 6 runs (100 atoms): 117 to 569 s each on 16 vCPUs (AMD EPYC, Intel Xeon).", "levels of the glass in our DFT code, once with HSE06 and twice with dielectric-dependent PBE0, 6 runs (100 atoms): 233 to 410 s each on 16 vCPUs (AMD EPYC, Intel Xeon).", "melt and quench of the insulator on the channel with PET-MAD, 10 runs (269 atoms): 490 to 1,411 s each on 16 vCPUs (AMD EPYC, Intel Xeon).", "r²SCAN relaxation of the stack in our DFT code, 10 runs (365 atoms): 255 to 1,136 s each on 16 vCPUs (Intel Xeon)."]}